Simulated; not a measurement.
{"formula": "NbSe2I2", "space_group": "C2/m", "property": "band gap", "method": {"name": "HSE06, without phonons or spin–orbit coupling, but for the values that name the coupling", "program": "dft", "known_error": "We have no test on such crystals, and in our tests on other compounds of early transition metals HSE06 was usually wider than the measured gap, mostly an edge of absorption, by 0.4 to 1.0 eV."}, "notes": ["HSE06's band edges were sought on its k-mesh, at points where the ground state's bands lie at or near their edges, and where its own levels pointed to a narrower gap. So a place that symmetry doesn't fix is usually taken from those bands, and is only rough.", "The change that spin–orbit coupling makes to the gap is from HSE06 made self-consistent with it.", "Coordinates of k are in the reciprocal axes of the conventional cell."], "structure": {"cell": {"a": 7.169, "b": 12.065, "c": 7.447, "beta": 109.97}, "sites": [["Nb", "4g", 0, 0.1211, 0], ["Se", "4i", 0.127, 0, 0.3131], ["Se", "4i", 0.3214, 0, 0.1247], ["I", "8j", 0.2352, 0.2031, 0.764]], "relaxed_in": "r²SCAN+rVV10", "starting_structure": "a calculated one from the Materials Project"}, "values": {"band_gap_eV": 1.79, "gap_type": "indirect", "valence_top_at": "near k = (0.01, 0.54, 0.49)", "conduction_bottom_at": "zone-boundary point k = (0, 1, 0.5)", "least_direct_gap_eV": 1.88, "least_direct_gap_at": "near k = (0, 0.84, 0.5)", "band_gap_with_spin_orbit_eV": 1.76, "least_direct_gap_with_spin_orbit_eV": 1.85}, "ground_state": {"method": "r²SCAN+rVV10", "program": "dft", "energy_above_hull_meV_per_atom": 0, "band_gap_eV": 1.16, "band_gap_with_spin_orbit_eV": 1.14, "magnetic_order": "none"}, "notes_on_the_results": {"notes": ["At their nearest, the two edges' k-points lie 0.24 Å⁻¹ apart."]}, "run_times": {"this_property": ["HSE06 single point with band energies, 2 runs (10 atoms): 28 s (18 k-points, bands at 3 k-points) and 34 s (63 k-points, bands at 7 k-points) on 16 vCPUs (Intel Xeon).", "HSE06+SOC single point with band energies (10 atoms, 18 k-points, bands at 3 k-points): 80 s on 32 vCPUs (AMD EPYC).", "Together these used 59 vCPU-minutes."]}}